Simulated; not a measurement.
{"formula": "CsHgBr3", "space_group": "C2/c", "property": "refractive index and optical absorption", "method": {"name": "r²SCAN+rVV10 by independent particles, moved to HSE06's gap, without excitons, local fields, phonons or spin–orbit coupling", "program": "dft", "known_error": "In our tests on 54 crystals with direct gaps over 1.2 eV, it missed the refractive index measured below the gap by 3% on average, while Abbe numbers were about a quarter too high, and absorption near the edge was often only half the measured."}, "notes": ["If p, d or f levels of Hg form a band edge, spin–orbit coupling mixes them, which can brighten a weak or forbidden transition, though not one that parity forbids.", "The onsets share the error of HSE06's gap. In our tests on 150 semiconductors to which it gave 1 to 4 eV, HSE06 missed the measured gap by 0.3 eV on average, and was up to about 1 eV too narrow in ionic ones.", "The remaining notes are on the crystal's structure and ground state.", "The gap of a halide in r²SCAN+rVV10 is typically 25 to 35% too narrow, by our tests."], "structure": {"cell": {"a": 23.465, "b": 7.893, "c": 14.179, "beta": 124.77}, "sites": [["Cs", "4c", 0.25, 0.25, 0], ["Cs", "8f", 0.0898, 0.2244, 0.187], ["Hg", "4e", 0, 0.7445, 0.25], ["Hg", "8f", 0.1636, 0.2421, 0.5799], ["Br", "4d", 0.25, 0.25, 0.5], ["Br", "8f", 0.0762, 0.0188, 0.9334], ["Br", "8f", 0.0828, 0.4808, 0.4554], ["Br", "8f", 0.0927, 0.2975, 0.714], ["Br", "8f", 0.2458, 0.0562, 0.7526]], "relaxed_in": "r²SCAN+rVV10", "starting_structure": "a calculated one from the Materials Project"}, "values": {"refractive_index_at_long_wavelengths": 2.01, "electronic_permittivity": 4.05, "refractive_index_at_589_nm": 2.16, "refractive_index_at_589_nm_by_polarisation": {"along b": 2.14, "at 20° from c": 2.14, "at 54° from a": 2.19}, "birefringence_at_long_wavelengths": 0.042, "birefringence_at_589_nm": 0.046, "abbe_number": null, "onset_of_direct_absorption_at_1_per_μm_eV": 2.51, "onset_above_band_gap_eV": 0.47, "onset_of_direct_absorption_at_10_per_μm_eV": 3.04, "direct_absorption_at_589_nm_per_μm": 0, "efficiency_of_an_ideal_solar_cell_0.5_μm_thick_by_direct_absorption_percent": 10.4}, "ground_state": {"method": "r²SCAN+rVV10", "program": "dft", "energy_above_hull_meV_per_atom": 0, "magnetic_order": "none"}, "notes_on_the_results": {"notes": ["Every transition is moved up by 0.57 eV, which makes the least direct gap 2.21 eV, as in HSE06. The band gap in HSE06 is 2.04 eV, and without phonons nothing is absorbed between the two.", "The transition across r²SCAN+rVV10's least direct gap, at Γ, is forbidden or nearly so: its Kane energy 2|p|²/m is under 0.01 eV. The first transition at that point whose mean Kane energy is 1 eV or more lies 1.81 eV higher.", "The polarisations' onsets lie close together: their spread, from where one reaches 1 per μm to where all do, is 0.07 eV.", "Up to 9 eV, the mean ε₂, smoothed by 0.1 eV, has peaks of 2.9 at 4.4 eV and 2.8 at 5.2 eV.", "The mean index rises by 0.2002 from 656 to 486 nm, for an Abbe number of 5.8, which doesn't count, since the crystal absorbs at or near those wavelengths.", "Sunlight (AM1.5G) offers 13.8 mA/cm² above the band gap of 2.04 eV, of which a film 500 nm thick on a mirror, with no reflection at its front, absorbs 6.6 by direct transitions. With only the radiative loss of a perfect absorber with that gap, a film's efficiency would be 10.4%."]}, "run_times": {"this_property": ["HSE06 single point with band energies (30 atoms, 9 k-points, bands at 7 k-points): 46 s on 32 vCPUs (AMD EPYC).", "r²SCAN+rVV10 single point with independent-particle optics (30 atoms, 24 k-points, 12-point k-mesh for the optics, 332 bands, k·p interpolation between the k-points): 72 s on 16 vCPUs (AMD EPYC).", "r²SCAN+rVV10 single point with independent-particle optics (30 atoms, 24 k-points, 1 k-point for the optics, 61 empty bands): 30 s on 16 vCPUs (AMD EPYC).", "Together these used 52 vCPU-minutes."]}}